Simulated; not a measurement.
{"formula": "C14H11N3S2", "space_group": "P-1", "property": "relaxed structure and formation energy", "method": {"name": "r²SCAN+rVV10", "program": "dft", "known_error": "On molecular and organic crystals with hydrogen in our tests, none with a Hubbard U, it put 14 formation energies 0.1 eV per atom below their measured enthalpies, and made volumes 5% too small, on average. Its competing phases and elements may have used any of our builds. Put on one zero, their energies agreed within 0.13 meV per atom in nine of ten, but about one magnetic run in fifty ended in another state."}, "notes": ["The hull is built from a list of measured and predicted phases of these elements, in the same method. Most of those were relaxed by a learned potential and then loosely by DFT, which in a few left the potential's cell as it was.", "The formation energy leaves out zero-point energy, which matters with so much hydrogen.", "The cohesive energy is relative to free atoms, and not to free molecules.", "An organic compound can lie far above the hull and still keep, since its bonds change only over high barriers.", "The groups are judged by their atoms' distances, and leave out bonds to metals.", "A label such as C1 counts that element's sites, in the structure's order.", "The formation energy is relative to graphite, H₂ molecules, N₂ molecules and orthorhombic S₈.", "Our list of phases has no other structure of this formula, so none was compared."], "caution": "Some of these results are doubtful; see the notes after them.", "structure": {"cell": {"a": 7.268, "b": 7.988, "c": 12.041, "alpha": 73.89, "beta": 79.1, "gamma": 64}, "sites": [["C", "2i", 0.0833, 0.3358, 0.307], ["C", "2i", 0.0909, 0.154, 0.335], ["C", "2i", 0.1248, 0.4192, 0.192], ["C", "2i", 0.1585, 0.8654, 0.2564], ["C", "2i", 0.1716, 0.3186, 0.1059], ["C", "2i", 0.176, 0.137, 0.1377], ["C", "2i", 0.2177, 0.991, 0.0741], ["C", "2i", 0.3074, 0.9068, 0.8902], ["C", "2i", 0.3222, 0.7182, 0.9211], ["C", "2i", 0.3466, 0.9863, 0.7713], ["C", "2i", 0.3737, 0.612, 0.8377], ["C", "2i", 0.3866, 0.2657, 0.5855], ["C", "2i", 0.3934, 0.8787, 0.6884], ["C", "2i", 0.4077, 0.6928, 0.7215], ["H", "2i", 0.0472, 0.414, 0.3742], ["H", "2i", 0.0612, 0.0794, 0.4215], ["H", "2i", 0.1206, 0.5619, 0.1721], ["H", "2i", 0.2045, 0.3761, 0.0156], ["H", "2i", 0.2755, 0.2532, 0.5423], ["H", "2i", 0.2958, 0.658, 1.0117], ["H", "2i", 0.3708, 0.4131, 0.5604], ["H", "2i", 0.3914, 0.4649, 0.8619], ["H", "2i", 0.4218, 0.9385, 0.598], ["H", "2i", 0.4503, 0.6085, 0.6566], ["H", "2i", 0.4562, 0.8257, 0.4399], ["N", "2i", 0.1379, 0.0603, 0.2496], ["N", "2i", 0.202, 0.8332, 0.1509], ["N", "2i", 0.2613, 0.0266, 0.9631], ["S", "2i", 0.1302, 0.7283, 0.3843], ["S", "2i", 0.3333, 0.218, 0.7402]], "relaxed_in": "r²SCAN+rVV10", "before_relaxation": {"source": "a measured one from the Crystallography Open Database", "space_group": "P-1", "cell": {"a": 7.416, "b": 8.04, "c": 12.085, "alpha": 74.75, "beta": 79.69, "gamma": 63.97}, "sites": [["C", "2i", 0.0943, 0.3319, 0.3097], ["C", "2i", 0.1019, 0.1515, 0.3377], ["C", "2i", 0.1334, 0.4135, 0.196], ["C", "2i", 0.1651, 0.8612, 0.2583], ["C", "2i", 0.1762, 0.3142, 0.1099], ["C", "2i", 0.1805, 0.1339, 0.1413], ["C", "2i", 0.22, 0.988, 0.0758], ["C", "2i", 0.3024, 0.9028, 0.8923], ["C", "2i", 0.3158, 0.7167, 0.9228], ["C", "2i", 0.339, 0.9808, 0.7763], ["C", "2i", 0.3635, 0.6129, 0.8394], ["C", "2i", 0.3764, 0.2593, 0.5916], ["C", "2i", 0.3825, 0.8731, 0.6925], ["C", "2i", 0.3956, 0.6902, 0.7261], ["H", "2i", 0.0629, 0.4001, 0.367], ["H", "2i", 0.0785, 0.0952, 0.4134], ["H", "2i", 0.1307, 0.5343, 0.1782], ["H", "2i", 0.2011, 0.3668, 0.0336], ["H", "2i", 0.2791, 0.2452, 0.5564], ["H", "2i", 0.2924, 0.6638, 0.9992], ["H", "2i", 0.3668, 0.3862, 0.5654], ["H", "2i", 0.3742, 0.4892, 0.86], ["H", "2i", 0.4024, 0.9243, 0.6152], ["H", "2i", 0.4267, 0.6182, 0.6708], ["H", "2i", 0.4909, 0.8282, 0.4289], ["N", "2i", 0.1444, 0.0597, 0.2515], ["N", "2i", 0.2047, 0.8325, 0.1525], ["N", "2i", 0.2601, 0.0254, 0.9664], ["S", "2i", 0.1383, 0.7305, 0.3853], ["S", "2i", 0.328, 0.2119, 0.7451]]}}, "values": {"formation_energy_eV_per_atom": 0.041, "energy_above_hull_meV_per_atom": 234, "cohesive_energy_eV_per_atom": 5.1, "band_gap_eV": 1.18, "gap_is_direct": false, "least_direct_gap_eV": 1.25, "density_g_per_cm3": 1.58, "volume_Å3_per_atom": 10.03, "magnetic_order": "none", "covalent_groups_of_non_metals_per_formula_unit": {"C14H11N3S2": 1}, "dimensions_of_bonding": 0, "is_polar": false, "nearest_neighbours_Å": {"C–H": 1.08, "C–N": 1.29, "C–C": 1.37, "C–S": 1.66}, "neighbours": {"C1, C3, C5, C9, C11, C13 and C14": "1 H at 1.08 to 1.09 Å and 2 C at 1.37 to 1.41 Å (C–C–C 118 to 121°)", "C2": "1 H at 1.08 Å, 1 N at 1.34 Å and 1 C at 1.37 Å (N–C–C 118°)", "C4": "2 N at 1.32 and 1.48 Å (109° apart) and 1 S at 1.66 Å", "C6 and C8": "1 N at 1.35 to 1.37 Å and 2 C at 1.38 to 1.46 Å", "C7": "2 N at 1.29 and 1.38 Å and 1 C at 1.46 Å", "C10": "2 C at 1.39 and 1.43 Å (120° apart) and 1 S at 1.75 Å", "C12": "3 H at 1.09 Å and 1 S at 1.80 Å", "H1, H2, H3, H4, H5, H6, H7, H8, H9, H10 and H11": "1 C at 1.08 to 1.09 Å", "N1": "3 C (1 at 1.34, 1 at 1.35 and 1 at 1.48 Å)", "N2 and N3": "2 C at 1.29 to 1.38 Å (109 to 127° apart)", "S1": "1 C at 1.66 Å", "S2": "2 C at 1.75 and 1.80 Å (102° apart)"}, "lowest_mixture_of_other_formulas": [{"formula": "C", "share_of_atoms": 0.461}, {"formula": "(NH4)2S", "space_group": "Fm-3m", "share_of_atoms": 0.428, "formation_energy_eV_per_atom": -0.377, "structure_is_from": "OQMD"}, {"formula": "(NH4)2S5", "space_group": "P2_1/c", "share_of_atoms": 0.083, "formation_energy_eV_per_atom": -0.3, "structure_is_from": "the Materials Project"}, {"formula": "C3H6N6", "space_group": "P2_1/c", "share_of_atoms": 0.028, "formation_energy_eV_per_atom": -0.23}], "energy_above_that_mixture_meV_per_atom": 234}, "measured": ["Measured at 150 K: a = 7.416 Å, b = 8.040 Å, c = 12.085 Å, α = 74.75°, β = 79.69° and γ = 63.97° (Dalton transactions, 2011; COD 7017427). The relaxed volume is 3.4% smaller. In the measured cell, the relaxed fractional coordinates put every atom but H within 0.12 Å of its measured place, and every H within 0.28 Å. A measured place of H is often rough, above all where it was found with X-rays, which hardly see H and put it too near the atom that it is bonded to."], "notes_on_the_results": {"notes": ["DFT reaches this structure both by itself and after a learned potential has taken the relaxation's first steps. No distortion of lower symmetry was looked for, except any that an order of spins or orbitals brings, so the crystal may be unstable against one.", "The strongest bonds, judged by their lengths, form separate C₁₄H₁₁N₃S₂ groups, and the shortest contact between those is H–H at 2.22 Å. Between atoms other than H it is C–C at 3.38 Å.", "No moments survive from a start with parallel spins.", "The band gap is indirect, from the zone-boundary point k = (0.5, 0, 0.5) to the zone-boundary point k = (0.5, 0.5, 0). The least direct gap lies at a point near k = (0.4, −0.24, 0). Here k is in the reciprocal axes of the conventional cell.", "In our tests on crystals of molecules, so narrow a gap in r²SCAN+rVV10 was typically 25 to 40% narrower than HSE06's, which may itself be too narrow."]}, "run_times": {"relaxation_and_ground_state": ["The learned potential PET-MAD, first guess at the structure, which DFT may not use (60 atoms): 42 s on 4 vCPUs (AMD EPYC).", "r²SCAN+rVV10 single point, 2 runs (60 atoms, 18 k-points, spin-polarised): 9 to 13 s each on 16 vCPUs (AMD EPYC).", "r²SCAN+rVV10 relaxation, 5 runs (60 atoms): from 10 s (12 k-points, 6 steps) to 25 s (18 k-points, 15 steps) on 16 vCPUs (AMD EPYC), summing to 81 s.", "r²SCAN+rVV10 single point with band energies, 3 runs (60 atoms, 18 k-points): from 11 s (bands at 30 k-points) to 31 s (bands at 96 k-points) on 16 vCPUs (AMD EPYC), summing to 54 s.", "Together these used 45 vCPU-minutes."]}}